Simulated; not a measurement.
{"formula": "As2SeS2", "space_group": "R-3m", "property": "refractive index and optical absorption", "method": {"name": "r²SCAN+rVV10 by independent particles, moved to HSE06's gap, without excitons, local fields, phonons or spin–orbit coupling", "program": "dft", "known_error": "In our tests on 54 crystals with direct gaps over 1.2 eV, it missed the refractive index measured below the gap by 3% on average, while Abbe numbers were about a quarter too high, and absorption near the edge was often only half the measured."}, "notes": ["Local fields would lower the index and the absorption most for light polarised perpendicular to its layers. In our tests on four layered semiconductors, that index less the one within the layers was 0.2 to 0.6 too high, so a large birefringence may be half the real one, and a small one many times too small or of the wrong sign.", "The onsets share the error of HSE06's gap. In our tests on 150 semiconductors to which it gave 1 to 4 eV, HSE06 missed the measured gap by 0.3 eV on average, and was up to about 1 eV too narrow in ionic ones.", "Coordinates of k are in the reciprocal axes of the conventional cell."], "caution": "Some of these results are doubtful; see the notes after them.", "values": {"refractive_index_at_long_wavelengths": 4.78, "electronic_permittivity": 22.8, "refractive_index_at_589_nm": 6.01, "refractive_index_at_589_nm_by_polarisation": {"across c": 6.25, "along c": 5.62}, "birefringence_at_long_wavelengths": 0.524, "birefringence_at_589_nm": 0.633, "abbe_number": null, "onset_of_direct_absorption_at_1_per_μm_eV": 1.35, "onset_above_band_gap_eV": 0.15, "onset_of_direct_absorption_at_10_per_μm_eV": 1.57, "direct_absorption_at_589_nm_per_μm": 44, "efficiency_of_an_ideal_solar_cell_0.5_μm_thick_by_direct_absorption_percent": 28.8}, "measured": ["Measured on As40S40Se20 (amorphous): refractive index 2.55 (at 1550 nm)."], "structure": {"cell": {"a": 3.665, "c": 27.463}, "sites": [["As", "6c", 0, 0, 0.3988], ["Se", "3a", 0, 0, 0], ["S", "6c", 0, 0, 0.2194]], "relaxed_in": "r²SCAN+rVV10", "starting_structure": "a calculated one from the Alexandria database"}, "ground_state": {"method": "r²SCAN+rVV10", "program": "dft", "energy_above_hull_meV_per_atom": 119, "magnetic_order": "none"}, "notes_on_the_results": {"notes": ["Every transition is moved up by 0.31 eV, which makes the least direct gap 1.32 eV, as in HSE06. The band gap in HSE06 is 1.20 eV, and without phonons nothing is absorbed between the two.", "The transition across r²SCAN+rVV10's least direct gap, at a point near k = (0, 0.11, 1.26), is allowed: its Kane energy 2|p|²/m is 1.00 eV, as a mean over polarisations (0.27 across c and 2.5 along c).", "The polarisations' onsets lie close together: their spread, from where one reaches 1 per μm to where all do, is 0.07 eV.", "Up to 8 eV, the mean ε₂, smoothed, has peaks of 44 at 3.1 eV and 3.5 at 7.0 eV.", "Light of 589 nm lies above the direct gap, so the index there is the real part of a complex one, which we haven't tested and which can change fast with the wavelength. The mean index doesn't rise from 656 nm to 486, where it is 6.23 and 5.49, so it has no Abbe number.", "Sunlight (AM1.5G) offers 39.9 mA/cm² above the band gap of 1.20 eV, of which a film 500 nm thick on a mirror, with no reflection at its front, absorbs 34.6 by direct transitions. With only the radiative loss of a perfect absorber with that gap, a film's efficiency would be 28.8%.", "Spin–orbit coupling, which is left out, narrows the band gap by 0.06 eV, and may move the onsets by as much.", "The remaining notes are on the crystal's structure and ground state.", "The crystal lies 119 meV per atom above another structure of this formula, one from our own calculations in space group P2_1/c.", "At its size, the gap in r²SCAN+rVV10 is typically 20 to 40% too narrow, by our tests, and can be under half the real one."]}, "run_times": {"this_property": ["HSE06 single point with band energies (5 atoms, 169 k-points, bands at 6 k-points): 17 s on 16 vCPUs (AMD EPYC).", "r²SCAN+rVV10 single point with independent-particle optics, 2 runs (5 atoms, 432 k-points): 12 s (1 k-point for the optics, 8 empty bands) and 4.0 min (21 empty bands) on 4 vCPUs (AMD EPYC).", "Together these used 22 vCPU-minutes."]}}